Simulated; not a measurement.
{"formula": "NiPt3", "space_group": "P4/mmm", "property": "surface energy and work function", "of": {"face": "(1 0 0)", "terminations": ["NiPt, with 2 Pt at 1.37 Å beneath it as cut", "2 Pt, with NiPt at 1.37 Å beneath it as cut"]}, "method": {"name": "r²SCAN on a slab", "program": "dft", "known_error": "In our r²SCAN tests on four faces of Fe and Ni, work functions were 0.25 to 1.0 eV too low, and Fe's mean surface energy matched measurement; other magnets' are untested."}, "notes": ["The slab was started in the crystal's magnetic order, and no other was tried at the face.", "The surface stress is rough: in our test on one face of a metal, it went from 0.8 to 1.9 N/m with the mesh and the thickness.", "The moments are sizes, for each element's outermost atoms, however deep those lie. Each is within a sphere whose radius is about 0.4 of its atom's shortest bond, so a change in that bond at the face changes the value by that alone.", "The cut breaks 33.7 Pt–Pt (2.74 to 2.83 Å), 19.3 Ni–Pt (2.60 Å) and 4.8 Ni–Ni (2.74 Å) bonds per nm², for the two new faces together.", "The slab's two sides differ, so its energy and stress are their means, and any pair of numbers is in the order of the terminations.", "The slab is bare and stoichiometric. A learned potential (PET-OMat) chose its cut and starting positions, from which r²SCAN relaxed it, with its middle held. A reconstruction may have been missed, and no other thickness was tried.", "The values leave out spin–orbit coupling.", "The remaining notes are on the crystal's structure and ground state.", "r²SCAN can give a metal moments that are too large, or that the real one lacks, and can choose the wrong order."], "values": {"mean_surface_energy_J_per_m2": 2.2, "work_function_eV": [4.78, 5.07], "mean_tensile_surface_stress_averaged_over_directions_N_per_m": 2.1, "outer_atoms_move_out_from_slab_middle_A": [{"Ni": -0.15, "Pt": -0.1}, {"Pt": -0.09}], "moment_within_spheres_of_topmost_atoms_μB": [{"Ni": 1.19, "Pt": 0.27}, {"Ni": 1.15, "Pt": 0.39}], "their_moment_within_spheres_in_the_crystal_μB": [{"Ni": 1.1, "Pt": 0.24}, {"Ni": 1.1, "Pt": 0.39}]}, "structure": {"cell": {"a": 2.744, "c": 7.564}, "sites": [["Ni", "1a", 0, 0, 0], ["Pt", "1b", 0, 0, 0.5], ["Pt", "2h", 0.5, 0.5, 0.2284]], "relaxed_in": "r²SCAN", "starting_structure": "a calculated one from the Alexandria database", "slab": {"atoms": 16, "thickness_A": 11.0, "surface_cell": {"a": 2.74, "b": 7.56, "gamma": 90.0}}}, "ground_state": {"method": "r²SCAN", "program": "dft", "energy_above_hull_meV_per_atom": 3, "magnetic_order": "ferromagnetic"}, "notes_on_the_results": {"notes": ["Another cut of this face gives 2.03 J/m².", "Another cut of this face gives 2.07 J/m²."]}, "run_times": {"this_property": ["The learned potential PET-OMat, first guess at the structure, which DFT may not use (4 atoms): 9 s on 4 vCPUs (Intel Xeon).", "The learned potential PET-OMat, screening and relaxations of candidate slabs, 3 runs (at most 96 atoms): from 26 s (1 face) to 1.8 min (14 faces) on 16 vCPUs, summing to 2.8 min.", "r²SCAN relaxation in a fixed cell, 5 runs (spin-polarised, cell with vacuum): from 13 s (8 atoms, 196 k-points, 4 steps) to 3.9 min (32 atoms, 42 k-points, 5 steps) on 16 vCPUs (AMD EPYC), summing to 7.7 min.", "r²SCAN single point, 5 runs (spin-polarised): from 40 s (8 atoms, 1,920 k-points) to 4.1 min (32 atoms, 80 k-points, cell with vacuum) on 16 vCPUs (AMD EPYC), summing to 8.7 min.", "r²SCAN single point, 4 runs (spin-polarised): from 24 s to 71 s (both of those: 4 atoms, 3,600 k-points) on 4 vCPUs (AMD EPYC), summing to 3.0 min.", "Together these used 5.3 vCPU-hours.", "These runs were for 5 cuts of its faces together."]}}